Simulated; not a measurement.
{"formula": "NaSrSb", "space_group": "P-62m", "property": "effective masses", "method": {"name": "r²SCAN+rVV10 without spin–orbit coupling or phonons, as the bare bands' conductivity masses, averaged over each edge's carriers at 300 K", "program": "The DFT code and BoltzTraP2 26.3.1", "known_error": "In our tests against HSE06 with spin–orbit coupling, r²SCAN's mean masses were 8% off for the electrons of 12 semiconductors and 13% off for the holes of nine, which were mostly too light."}, "notes": ["A carrier's mass is the harmonic mean over directions.", "The distance to the next band is the least at one k-point, among the states within 0.1 eV of the edge.", "Spin–orbit coupling on its heavy atoms can change the masses markedly.", "The remaining notes are on the crystal's structure and ground state.", "The gap in r²SCAN+rVV10 is typically 20 to 30% too narrow, by our tests.", "With spin–orbit coupling a gap in r²SCAN+rVV10 is usually too narrow, so it needn't be nearer the real one than the gap without."], "structure": {"cell": {"a": 8.21, "c": 4.85}, "sites": [["Na", "3f", 0.241, 0, 0], ["Sr", "3g", 0.5819, 0, 0.5], ["Sb", "1b", 0, 0, 0.5], ["Sb", "2c", "1/3", "2/3", 0]], "relaxed_in": "r²SCAN+rVV10", "starting_structure": "a calculated one, made by putting other elements into a structure from the Materials Project or the Crystallography Open Database and relaxing it with the learned potential PET-OMat"}, "values": {"electron_mass_mₑ": 0.29, "electron_masses_by_direction_mₑ": {"in the ab plane": 0.84, "along c": 0.12}, "electron_density_of_states_mass_mₑ": 0.41, "effective_density_of_conduction_states_at_300_K_per_cm3": 6.5e+18, "conduction_bottom_at": "Γ", "distance_to_the_next_conduction_band_eV": 0.33, "hole_mass_mₑ": 0.52, "hole_masses_by_direction_mₑ": {"in the ab plane": 1.5, "along c": 0.22}, "hole_density_of_states_mass_mₑ": 0.7, "effective_density_of_valence_states_at_300_K_per_cm3": 1.5e+19, "valence_top_at": "Γ", "distance_to_the_next_valence_band_eV": 0.09}, "ground_state": {"method": "r²SCAN+rVV10", "program": "dft", "energy_above_hull_meV_per_atom": 0, "magnetic_order": "none"}, "run_times": {"this_property": ["r²SCAN+rVV10 single point with band energies (9 atoms, 45 k-points, bands at 25 k-points): 10 s on 4 vCPUs (AMD EPYC).", "r²SCAN+rVV10 single point with band energies, 5 runs (9 atoms, 45 k-points): from 6 s (bands at 62 k-points) to 23 s (bands at 320 k-points) on 16 vCPUs, summing to 72 s.", "BoltzTraP2, band interpolation and Boltzmann transport (9 atoms, 6 bands, 255 irreducible k-points): 9 s on 4 vCPUs (AMD EPYC).", "Together these used 20 vCPU-minutes."]}}